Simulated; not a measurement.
{"formula": "YMnPaO6", "space_group": "P312", "property": "refractive index and optical absorption", "method": {"name": "r²SCAN+U by independent particles, moved to HSE06's gap, without excitons, local fields, phonons or spin–orbit coupling", "program": "dft", "known_error": "We have no test on magnets, and in our tests on 54 other crystals with direct gaps over 1.2 eV, it missed the refractive index measured below the gap by 3% on average."}, "notes": ["In a magnet one shift for all transitions is crude, and those within an ion's own shell, which colour many such crystals, are missing. If p, d or f levels of Pa form a band edge, spin–orbit coupling mixes them, which can brighten a weak or forbidden transition, though not one that parity forbids. r²SCAN+U misplaces the f levels of Pa, so the transitions from or to them are unreliable.", "The onsets share the error of HSE06's gap. In our tests on 44 magnetic insulators of 3d metals, HSE06 missed the measured gap, mostly an edge of absorption, by 0.7 eV on average, and was usually too wide.", "The remaining notes are on the crystal's structure and ground state.", "Few compounds of Pa have been made, so a missing competing phase is likelier than usual.", "In our tests on oxides, the gap in r²SCAN with a U missed measured ones by 0.5 eV on average, and was about as often too wide as too narrow.", "r²SCAN+U can choose the wrong magnetic order, or give one to a crystal that really has none."], "structure": {"cell": {"a": 5.286, "c": 4.756}, "sites": [["Y", "1a", 0, 0, 0], ["Mn", "1c", "1/3", "2/3", 0], ["Pa", "1f", "2/3", "1/3", 0.5], ["O", "6l", 0.0249, 0.3773, 0.232]], "relaxed_in": "r²SCAN+U (U = 1.7 eV on Mn)", "starting_structure": "a calculated one from the Alexandria database"}, "values": {"refractive_index_at_long_wavelengths": 2.27, "electronic_permittivity": 5.13, "refractive_index_at_589_nm": 2.37, "refractive_index_at_589_nm_by_polarisation": {"across c": 2.37, "along c": 2.36}, "birefringence_at_long_wavelengths": 0.014, "birefringence_at_589_nm": 0.009, "abbe_number": 16, "onset_of_direct_absorption_at_1_per_μm_eV": 3.45, "onset_above_band_gap_eV": 0.24, "onset_of_direct_absorption_at_10_per_μm_eV": 3.6, "direct_absorption_at_589_nm_per_μm": 0, "efficiency_of_an_ideal_solar_cell_0.5_μm_thick_by_direct_absorption_percent": 1.6}, "ground_state": {"method": "r²SCAN+U", "program": "dft", "energy_above_hull_meV_per_atom": 192, "magnetic_order": "antiferromagnetic"}, "notes_on_the_results": {"notes": ["Every transition is moved up by 1.15 eV, which makes the least direct gap 3.29 eV, as in HSE06. The band gap in HSE06 is 3.21 eV, and without phonons nothing is absorbed between the two.", "The transition across r²SCAN+U's least direct gap is weak: its Kane energy 2|p|²/m is 0.07 eV, as a mean over polarisations (0.11 across c and 0.00 along c). That is summed over the 2 transitions within about 0.03 eV of the lowest. The first transition at that point whose mean Kane energy is 1 eV or more lies 2.10 eV higher.", "The polarisations' onsets lie close together: their spread, from where one reaches 1 per μm to where all do, is 0.03 eV.", "Up to 10 eV, the mean ε₂, smoothed by 0.1 eV, has a peak of 6.8 at 5.3 eV."]}, "run_times": {"this_property": ["HSE06 single point with band energies (18 atoms, 48 k-points, bands at 4 k-points, spin-polarised): 1.7 min on 16 vCPUs (AMD EPYC).", "r²SCAN+U single point with independent-particle optics, 2 runs (18 atoms, 196 k-points, spin-polarised): 20 s (1 k-point for the optics, 70 empty bands) and 14 min (96 empty bands, k·p interpolation between the k-points) on 16 vCPUs (Intel Xeon).", "Together these used 4.4 vCPU-hours."]}}